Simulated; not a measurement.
{"formula": "NaGeCl3", "space_group": "P2_1/c", "property": "Bader charges", "method": {"name": "r²SCAN+rVV10, with Bader's analysis of the density", "program": "our DFT code", "known_error": "In our tests on over 100 crystals, our DFT code's and VASP's mean charges of an element differed by 0.01 e in the median, and by about 0.3 e at most, in perchlorates, where our DFT code's match a calculation with all the electrons."}, "notes": ["A Bader charge is not an oxidation state: in a salt it's usually smaller, and in an alloy it also counts how the atoms share the space.", "Our own script averages the atoms' charges, and gives any maximum of the density on a bond between two like atoms of a non-metal or metalloid to those atoms.", "The remaining notes are on the crystal's structure and ground state.", "The gap of a halide in r²SCAN+rVV10 is typically 25 to 35% too narrow, by our tests."], "structure": {"cell": {"a": 8.008, "b": 5.548, "c": 12.704, "beta": 105.01}, "sites": [["Na", "4e", 0.0994, 0.0629, 0.162], ["Ge", "4e", 0.3826, -0.0281, 0.8455], ["Cl", "4e", 0.1256, 0.5604, 0.1983], ["Cl", "4e", 0.2225, -0.0343, 0.9799], ["Cl", "4e", 0.3887, 0.1062, 0.334]], "relaxed_in": "r²SCAN+rVV10", "starting_structure": "a calculated one from the Alexandria database"}, "values": {"mean_charges_e": {"Na": 0.89, "Ge": 1.16, "Cl": -0.68}, "mean_basin_volumes_Å3": {"Na": 9.3, "Ge": 19.9, "Cl": 33.7}}, "ground_state": {"method": "r²SCAN+rVV10", "program": "our DFT code", "energy_above_hull_meV_per_atom": 28, "magnetic_order": "none"}, "notes_on_the_results": {"notes": ["The basins leave out 4% of the cell, where the density is under 0.001 electrons per bohr³."]}, "run_times": {"this_property": ["Our DFT code, r²SCAN+rVV10 single point with Bader charges (20 atoms, 80 k-points): 12 s on 16 vCPUs (AMD EPYC)."]}}